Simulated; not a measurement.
{"formula": "LaNiRuP2", "space_group": "I-4m2", "property": "relaxed structure and formation energy", "method": {"name": "r²SCAN", "program": "dft", "known_error": "On magnetic metals in our tests, it missed measured formation enthalpies by 0.08 eV per atom and volumes by 2% on average. Its competing phases and elements may have used any of our builds. Put on one zero, their energies agreed within 0.13 meV per atom in nine of ten, but about one magnetic run in fifty ended in another state."}, "notes": ["A learned potential took the relaxation's first steps, and DFT finished it. No distortion of lower symmetry was looked for, except any that an order of spins or orbitals brings, so the crystal may be unstable against one.", "The hull is built from a list of measured and predicted phases of these elements, in the same method. Most of those were relaxed by a learned potential and then loosely by DFT, which in a few left the potential's cell as it was.", "In our tests the cohesive energies of 22 transition metals missed by 0.4 eV per atom on average, and a compound carries its elements' errors in proportion.", "The states at the Fermi level are averaged over about 0.1 eV.", "Our list of phases has no other structure of this formula, so none was compared."], "caution": "Some of these results are doubtful; see the notes after them.", "values": {"formation_energy_eV_per_atom": -1.054, "energy_above_hull_meV_per_atom": 67, "cohesive_energy_eV_per_atom": 5.38, "band_gap_eV": 0.0, "states_at_fermi_level_per_eV_per_atom": 0.67, "unenhanced_sommerfeld_coefficient_mJ_per_K2_per_mol_of_atoms": 1.58, "density_g_per_cm3": 7.0, "volume_Å3_per_atom": 17.12, "magnetic_order": "ferromagnetic", "kind_of_order_is_decided_in_this_method": false, "net_moment_μB_per_formula_unit": 0.56, "dimensions_of_bonding": 3, "is_polar": false, "nearest_neighbours_Å": {"Ni–P": 2.29, "Ru–P": 2.29, "La–P": 3.18}, "neighbours": {"La": "8 P at 3.18 Å, 4 Ni at 3.50 Å, 4 Ru at 3.50 Å and 4 La at 3.82 Å [LaP₈ cube]", "Ni": "4 P at 2.29 Å, 4 Ru at 2.70 Å and 4 La at 3.50 Å [NiP₄ tetrahedron]", "Ru": "4 P at 2.29 Å, 4 Ni at 2.70 Å and 4 La at 3.50 Å [RuP₄ tetrahedron]", "P": "2 Ni at 2.29 Å, 2 Ru at 2.29 Å and 4 La at 3.18 Å"}, "shortest_distances_of_other_pairs_Å": {"Ni–Ni": 3.82, "Ru–Ru": 3.82}, "lowest_mixture_of_other_formulas": [{"formula": "LaRu2P2", "space_group": "I4/mmm", "share_of_atoms": 0.467, "formation_energy_eV_per_atom": -1.155, "structure_is_from": "the Materials Project"}, {"formula": "LaNi5P3", "space_group": "Cmcm", "share_of_atoms": 0.36, "formation_energy_eV_per_atom": -0.864, "structure_is_from": "the Materials Project"}, {"formula": "LaP", "space_group": "Fm-3m", "share_of_atoms": 0.133, "formation_energy_eV_per_atom": -1.823, "structure_is_from": "the Materials Project"}, {"formula": "RuP2", "space_group": "Pnnm", "share_of_atoms": 0.04, "formation_energy_eV_per_atom": -0.69, "structure_is_from": "the Materials Project"}], "energy_above_that_mixture_meV_per_atom": 67}, "structure": {"cell": {"a": 3.821, "c": 11.726}, "sites": [["La", "2a", 0, 0, 0], ["Ni", "2c", 0, 0.5, 0.25], ["Ru", "2d", 0, 0.5, 0.75], ["P", "4e", 0, 0, 0.3576]], "relaxed_in": "r²SCAN", "before_relaxation": {"source": "a calculated one from the Alexandria database", "space_group": "I-4m2", "cell": {"a": 3.841, "c": 11.619}, "sites": [["La", "2a", 0, 0, 0], ["Ni", "2c", 0, 0.5, 0.25], ["Ru", "2d", 0, 0.5, 0.75], ["P", "4e", 0, 0, 0.3609]]}}, "notes_on_the_results": {"notes": ["Through its 8 P, La shares faces with 4 La, edges with 4 La, 4 Ni and 4 Ru, and corners with 8 Ni and 8 Ru. Through its 4 P, Ni shares edges with 4 La and 4 Ru, and corners with 8 La and 4 Ni (Ni–P–Ni 113°). Through its 4 P, Ru shares edges with 4 La and 4 Ni, and corners with 8 La and 4 Ru (Ru–P–Ru 113°).", "The formation energy is relative to double hcp La, ferromagnetic fcc Ni, hcp Ru and black P (measured enthalpies usually start from red P or else from white P, which lies higher).", "The magnetic order is undecided, since the lowest states are too close to rank with confidence. DFT often gives a metal weak moments that the real one lacks, so this one's may not be real."]}, "run_times": {"relaxation_and_ground_state": ["The learned potential PET-OMat, first guess at the structure, which DFT may not use (5 atoms): 6 s on 4 vCPUs (AMD EPYC).", "r²SCAN single point, 12 runs: from 9 s (5 atoms, 400 k-points, light settings) to 40 s (10 atoms, 486 k-points, spin-polarised) on 4 vCPUs (AMD EPYC), summing to 4.1 min.", "r²SCAN single point, 2 runs (10 atoms, 288 k-points, spin-polarised, light settings): 9 to 12 s each on 16 vCPUs (AMD EPYC).", "r²SCAN relaxation (5 atoms, 512 k-points, spin-polarised, 6 steps): 24 s on 4 vCPUs (AMD EPYC).", "r²SCAN single point with band energies (5 atoms, 972 k-points, bands at 210 k-points, spin-polarised): 16 s on 16 vCPUs (AMD EPYC).", "Together these used 28 vCPU-minutes."]}}